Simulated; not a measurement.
{"material": "amorphous SiO₂/largely crystalline HfO₂ with an oxide layer of 50% Gd and 50% Ho", "family": "dipole layers between amorphous silica and largely crystalline hafnia", "design": {"dopant": "Ho", "codopant": "Gd", "share": 50}, "added_cations_1e14_per_cm2": {"Gd": 3.63, "Ho": 3.63}, "method": "Learned potentials made this structure. NEP89 quenched the two films, and PET-MAD relaxed them, and then, with every mass set to 25 u, melted the middle of the stack at 5000 K, held it at 3200 K for 4.5 ps, cooled it to 1400 K in 9 ps and then to 100 K, and relaxed it. r²SCAN in VASP at 420 eV (PAW, Γ point, dipole correction) then relaxed it for up to 12 steps, towards 0.12 eV/Å. Atoms tagged 0 stayed where the potentials put them, and those tagged 2 moved as one body. A threshold shift is the vacuum step of a blank, which is the same stack with a layer of HfO₂, less this stack's. The learned potential is poor for open 4f shells, so it melted Y in place of Gd, and only the DFT relaxation tells the two apart. There Gd is trivalent, with its 4f electrons held in the core, so their levels are left out of the gap. The learned potential is poor for open 4f shells, so it melted Y in place of Ho, and only the DFT relaxation tells the two apart. There Ho is trivalent, with its 4f electrons held in the core, so their levels are left out of the gap. Our DFT code has no PAW file of Eu, Gd or Yb with 4f in the core, so VASP calculated these cells. The undoped ones are our DFT code's.", "check_against_measurements": "This method missed its check: for six elements, differences between mean shifts were 0.32 V off, where 0.25 was allowed and predicting no change gives 0.44. That supports a large change's direction, and not its size. The other quantities are unchecked. Measured with Gd alone, in other stacks: about −0.35 V from a cap of unknown dose, though +0.11 V without the gate's silicon overlayer (Caraveo-Frescas et al., Applied Physics Letters, 2012). No measured shift was compared for Ho.", "limits": "There is no silicon channel, gate metal or fixed charge, and the layer was put at the interface by hand. The potentials have no explicit long-range electrostatics. PET-MAD's energies favour large dipoles more than r²SCAN's do, so it probably exaggerates differences between layers. The slab's free faces can set its gap. The melt's height is fixed by an assumed volume for each oxide, which the added thickness mostly repeats.", "note": "This is one small glass. Its step scatters from glass to glass by 0.6 to 1.2 V, depending on the layer, so only the mean of many is a prediction. A state's shares are of its weight inside VASP's PAW spheres, and another division would give other shares.", "caution": "Some of these results are doubtful; see the notes after them.", "zero_of_the_shifts": "The blank only adds HfO₂ to HfO₂, which should shift nothing, yet its vacuum step lies 0.26 ± 0.05 V from that of the stack with no layer, for an unknown cause. So the zero of these shifts is unsure by about that much, and those from the blank were mostly more negative than the measured ones.", "threshold_shift_of_all_cells_V": {"mean": -0.358, "standard_error": 0.07, "cells": 127, "mean_from_the_stack_with_no_layer": -0.099}, "r2SCAN": {"vacuum_step_hafnia_less_silica_eV": -2.038, "slab_gap_eV": 3.605, "highest_filled_state_shares": {"Si": 0.01, "O": 0.99, "Hf": 0.0, "Ho": 0.0, "Gd": 0.0}, "lowest_empty_state_shares": {"Si": 0.0, "O": 0.15, "Hf": 0.85, "Ho": 0.0, "Gd": 0.0}, "threshold_shift_V": 1.077, "largest_force_left_eV_per_angstrom": 0.091, "dopants": {"Gd": {"effective_coordination_number": 5.62, "oxygen_bond_angstrom": 2.32, "share_of_its_oxygens_on_Si": 0.45, "share_of_its_oxygens_on_Hf": 0.59}, "Ho": {"effective_coordination_number": 5.66, "oxygen_bond_angstrom": 2.286, "share_of_its_oxygens_on_Si": 0.3, "share_of_its_oxygens_on_Hf": 0.75}}, "Si_O_Si_bridges": 42, "oxygens_on_one_Si": 13, "O_O_bonds": 0}, "structure_from_the_learned_potentials": {"cell_angstrom": [10.5, 10.5, 29.0], "elements": "Si O Si O O Si Si O Si O O O O Si O Si O O O O Si O Si O O Si Si Si O O O O Si O O Si O O O Si O O O Si O Si O O O O O O O Si Si O O O O O O O Si Si Si O Si O O Si O O Hf Hf Hf Hf Hf O O O Hf Hf O Hf Hf O O O O O O Hf O O O O O O Hf Hf O Hf O O O O O O Hf O O O Hf O Hf O Hf Hf O O O O O Hf O Hf O O O O O Hf Hf O Hf Hf O O O O O O O O O O O O O O Ho O Ho Ho Gd Gd O O O Gd Gd O Ho O", "tags": "11110010100100000000010111100001010100101010001010110011000111111111001122212222211122112112121211111212111212122212112122121212122112212111212211111111111111111111", "positions_angstrom": [[7.225, 4.815, 9.01], [5.143, 9.207, 14.14], [10.432, 0.28, 11.954], [0.726, 7.432, 12.352], [0.617, 8.298, 5.718], [5.634, 7.336, 8.398], [3.149, 3.186, 10.661], [6.863, 6.361, 8.848], [10.091, 7.982, 11.356], [8.092, 10.269, 7.794], [0.619, 5.64, 5.853], [4.902, 7.929, 9.713], [3.835, 1.949, 5.227], [0.667, 4.243, 6.683], [4.625, 6.351, 7.572], [8.202, 0.136, 6.199], [4.425, 3.103, 7.469], [7.179, 9.641, 5.387], [0.771, 4.534, 8.282], [8.822, 2.155, 8.428], [4.677, 1.736, 8.307], [2.718, 4.444, 9.752], [8.435, 2.931, 7.061], [2.596, 9.328, 9.645], [4.449, 3.432, 11.709], [3.744, 9.33, 13.288], [5.872, 7.745, 18.858], [1.352, 7.004, 6.313], [7.817, 1.752, 6.076], [5.42, 7.312, 5.226], [9.778, 3.491, 6.361], [0.059, 8.388, 9.886], [3.579, 0.453, 5.87], [6.793, 2.352, 11.87], [2.006, 3.444, 6.251], [3.399, 8.096, 10.342], [9.753, 10.49, 5.719], [1.272, 7.04, 7.947], [3.686, 8.503, 11.906], [5.799, 8.831, 5.792], [1.94, 4.39, 17.483], [2.869, 7.014, 5.765], [2.03, 2.98, 11.843], [7.788, 0.97, 8.842], [6.238, 1.427, 8.631], [0.658, 9.84, 6.215], [6.086, 4.048, 9.857], [2.009, 0.063, 5.661], [8.529, 4.652, 9.951], [0.725, 9.852, 7.824], [7.899, 0.42, 10.33], [7.128, 0.078, 12.823], [3.978, 0.544, 7.448], [3.627, 3.347, 6.073], [9.374, 5.417, 11.067], [0.582, 0.288, 10.46], [5.976, 8.555, 7.385], [4.214, 4.76, 5.474], [7.401, 4.099, 7.584], [0.423, 5.51, 10.57], [9.547, 9.338, 12.143], [3.793, 1.986, 9.697], [5.998, 3.732, 11.427], [1.58, 5.66, 9.258], [7.814, 1.085, 11.789], [0.869, 0.217, 13.246], [1.023, 9.597, 9.383], [9.376, 4.817, 12.577], [4.566, 9.791, 5.309], [4.319, 6.324, 5.969], [9.34, 1.48, 12.145], [2.521, 6.776, 10.169], [6.872, 4.471, 22.242], [9.459, 2.718, 23.341], [4.209, 9.72, 23.334], [8.039, 5.134, 14.182], [9.461, 9.718, 23.338], [8.312, 0.972, 23.766], [5.462, 6.219, 21.758], [2.741, 6.22, 21.953], [1.625, 4.471, 22.245], [3.636, 5.623, 17.777], [3.453, 5.643, 13.34], [8.882, 2.327, 18.761], [9.458, 6.217, 23.34], [5.503, 4.474, 23.717], [2.06, 8.174, 20.071], [4.687, 5.122, 16.228], [0.252, 7.973, 23.707], [0.03, 9.945, 18.91], [2.687, 8.858, 14.435], [1.625, 7.972, 22.237], [4.044, 3.499, 18.478], [8.311, 4.471, 23.769], [2.649, 7.313, 17.317], [0.252, 4.466, 23.715], [2.371, 9.828, 18.011], [8.372, 0.954, 20.051], [0.634, 0.45, 17.197], [7.444, 0.281, 16.781], [2.565, 1.076, 20.03], [6.874, 7.966, 22.239], [7.13, 2.187, 17.811], [2.738, 2.723, 21.957], [6.613, 7.322, 17.494], [2.123, 0.773, 15.913], [1.053, 6.394, 14.876], [0.214, 2.713, 21.759], [2.235, 2.988, 19.145], [7.993, 6.217, 21.947], [4.794, 6.546, 19.119], [5.459, 2.729, 21.757], [6.875, 0.971, 22.239], [2.738, 9.722, 21.945], [8.825, 9.446, 19.875], [5.501, 0.972, 23.706], [10.155, 5.636, 19.759], [3.314, 9.723, 19.796], [8.312, 7.964, 23.766], [4.227, 2.916, 14.601], [7.988, 2.723, 21.952], [3.062, 7.975, 23.764], [1.412, 4.566, 20.092], [4.209, 2.722, 23.343], [0.519, 2.194, 18.373], [1.623, 0.971, 22.239], [5.5, 0.75, 16.103], [3.062, 0.969, 23.765], [9.26, 1.184, 16.849], [0.211, 9.722, 21.753], [5.502, 7.971, 23.71], [0.574, 4.97, 16.052], [4.976, 4.902, 14.168], [3.061, 4.474, 23.774], [4.21, 6.222, 23.343], [0.983, 8.118, 18.288], [5.461, 9.717, 21.75], [8.813, 6.973, 11.241], [9.047, 5.113, 15.92], [8.862, 4.215, 19.441], [0.218, 6.216, 21.76], [8.895, 7.277, 14.339], [0.252, 0.966, 23.713], [7.985, 9.718, 21.957], [6.451, 4.847, 12.485], [0.056, 6.274, 17.856], [3.694, 0.462, 13.073], [7.738, 9.418, 15.401], [6.949, 8.107, 20.084], [0.127, 8.928, 16.522], [5.405, 3.008, 16.708], [6.779, 3.617, 14.864], [7.177, 8.417, 13.559], [3.731, 9.506, 16.296], [2.159, 1.964, 13.912], [5.531, 1.274, 13.859], [9.785, 7.636, 19.71], [7.977, 9.461, 18.086], [1.002, 3.719, 14.571], [8.491, 7.525, 16.554], [1.445, 5.264, 12.831], [4.902, 9.135, 18.631], [0.498, 8.45, 14.283], [6.476, 6.396, 14.435]]}, "structure_after_r2SCAN": {"cell_angstrom": [10.5, 10.5, 29.0], "elements": "Si O Si O O Si Si O Si O O O O Si O Si O O O O Si O Si O O Si Si Si O O O O Si O O Si O O O Si O O O Si O Si O O O O O O O Si Si O O O O O O O Si Si Si O Si O O Si O O Hf Hf Hf Hf Hf O O O Hf Hf O Hf Hf O O O O O O Hf O O O O O O Hf Hf O Hf O O O O O O Hf O O O Hf O Hf O Hf Hf O O O O O Hf O Hf O O O O O Hf Hf O Hf Hf O O O O O O O O O O O O O O Ho O Ho Ho Gd Gd O O O Gd Gd O Ho O", "tags": "11110010100100000000010111100001010100101010001010110011000111111111001122212222211122112112121211111212111212122212112122121212122112212111212211111111111111111111", "positions_angstrom": [[7.232, 4.822, 9.003], [5.294, 9.292, 14.064], [10.531, 0.365, 11.931], [0.807, 7.534, 12.297], [0.617, 8.298, 5.718], [5.634, 7.336, 8.398], [3.163, 3.21, 10.591], [6.863, 6.361, 8.848], [10.129, 8.055, 11.34], [8.092, 10.269, 7.794], [0.619, 5.64, 5.853], [4.914, 7.938, 9.705], [3.835, 1.949, 5.227], [0.667, 4.243, 6.683], [4.625, 6.351, 7.572], [8.202, 0.136, 6.199], [4.425, 3.103, 7.469], [7.179, 9.641, 5.387], [0.771, 4.534, 8.282], [8.822, 2.155, 8.428], [4.677, 1.736, 8.307], [2.753, 4.488, 9.699], [8.435, 2.931, 7.061], [2.623, 9.33, 9.612], [4.464, 3.398, 11.654], [3.873, 9.396, 13.229], [6.117, 7.947, 18.726], [1.352, 7.004, 6.313], [7.817, 1.752, 6.076], [5.42, 7.312, 5.226], [9.778, 3.491, 6.361], [0.058, 8.45, 9.861], [3.579, 0.453, 5.87], [6.859, 2.377, 11.805], [2.006, 3.444, 6.251], [3.42, 8.111, 10.331], [9.753, 10.49, 5.719], [1.272, 7.04, 7.947], [3.721, 8.545, 11.88], [5.799, 8.831, 5.792], [2.215, 4.54, 17.333], [2.869, 7.014, 5.765], [2.032, 3.035, 11.756], [7.788, 0.97, 8.842], [6.238, 1.427, 8.631], [0.658, 9.84, 6.215], [6.083, 4.04, 9.815], [2.009, 0.063, 5.661], [8.524, 4.692, 9.967], [0.725, 9.852, 7.824], [7.961, 0.423, 10.322], [7.296, 0.155, 12.825], [3.978, 0.544, 7.448], [3.627, 3.347, 6.073], [9.397, 5.475, 11.05], [0.67, 0.342, 10.438], [5.976, 8.555, 7.385], [4.214, 4.76, 5.474], [7.401, 4.099, 7.584], [0.427, 5.59, 10.515], [9.632, 9.426, 12.139], [3.771, 1.978, 9.669], [6.01, 3.729, 11.381], [1.585, 5.696, 9.218], [7.923, 1.146, 11.751], [0.976, 0.308, 13.219], [1.056, 9.632, 9.37], [9.447, 4.882, 12.561], [4.566, 9.791, 5.309], [4.319, 6.324, 5.969], [9.443, 1.574, 12.085], [2.531, 6.792, 10.185], [7.151, 4.675, 22.066], [9.738, 2.921, 23.165], [4.488, 9.924, 23.158], [8.221, 5.263, 14.184], [9.741, 9.921, 23.162], [8.592, 1.175, 23.59], [5.742, 6.422, 21.582], [3.02, 6.424, 21.777], [1.904, 4.674, 22.069], [3.902, 5.791, 17.669], [3.615, 5.759, 13.259], [9.144, 2.523, 18.567], [9.738, 6.42, 23.164], [5.782, 4.677, 23.541], [2.322, 8.36, 19.931], [4.926, 5.277, 16.136], [0.532, 8.176, 23.531], [0.309, 10.131, 18.784], [2.838, 8.967, 14.409], [1.905, 8.175, 22.061], [4.306, 3.714, 18.388], [8.59, 4.674, 23.593], [2.949, 7.505, 17.194], [0.531, 4.67, 23.539], [2.614, 9.999, 17.894], [8.657, 1.166, 19.882], [0.884, 0.617, 17.078], [7.695, 0.46, 16.65], [2.819, 1.282, 19.871], [7.154, 8.169, 22.063], [7.383, 2.361, 17.659], [3.018, 2.926, 21.781], [6.823, 7.577, 17.329], [2.393, 0.911, 15.831], [1.248, 6.535, 14.784], [0.493, 2.916, 21.583], [2.479, 3.2, 18.984], [8.272, 6.42, 21.771], [5.068, 6.725, 18.981], [5.739, 2.932, 21.581], [7.155, 1.174, 22.063], [3.017, 9.925, 21.769], [9.111, 9.663, 19.727], [5.781, 1.176, 23.53], [10.417, 5.836, 19.616], [3.557, 9.93, 19.65], [8.592, 8.167, 23.59], [4.44, 3.063, 14.538], [8.267, 2.926, 21.776], [3.341, 8.178, 23.588], [1.678, 4.774, 19.929], [4.488, 2.926, 23.167], [0.771, 2.372, 18.223], [1.902, 1.174, 22.063], [5.721, 0.87, 16.038], [3.341, 1.173, 23.588], [9.517, 1.35, 16.702], [0.49, 9.925, 21.577], [5.782, 8.175, 23.534], [0.798, 5.116, 15.955], [5.143, 5.035, 14.079], [3.341, 4.678, 23.598], [4.49, 6.425, 23.167], [1.269, 8.293, 18.153], [5.74, 9.92, 21.574], [8.851, 7.04, 11.264], [9.282, 5.247, 15.892], [9.165, 4.399, 19.257], [0.497, 6.42, 21.584], [9.084, 7.385, 14.325], [0.532, 1.169, 23.537], [8.264, 9.922, 21.781], [6.479, 4.84, 12.424], [0.383, 6.429, 17.742], [3.822, 0.519, 12.974], [8.004, 9.582, 15.308], [7.217, 8.288, 19.932], [0.384, 9.094, 16.427], [5.632, 3.15, 16.598], [6.993, 3.791, 14.878], [7.386, 8.53, 13.547], [3.952, 9.601, 16.206], [2.321, 2.091, 13.826], [5.659, 1.326, 13.79], [10.017, 7.83, 19.507], [8.236, 9.677, 17.971], [1.166, 3.857, 14.487], [8.792, 7.696, 16.536], [1.6, 5.382, 12.703], [5.145, 9.33, 18.537], [0.675, 8.566, 14.211], [6.656, 6.51, 14.276]]}, "notes_on_the_results": {"known_limit": "Where our DFT code holds a lanthanide's 4f shell in the core, it uses pslibrary's PAW files with an added f projector. That projector was set by agreement with VASP, so a repeat in VASP isn't wholly independent. "}, "run_times": ["melt and quench of 2 cells with the learned potential PET-MAD, 64 runs (164 atoms): 2,110 to 5,670 s each on 4 vCPUs (AMD EPYC, Intel Xeon).", "r²SCAN relaxation in VASP, 128 runs (164 atoms): 1,532 to 10,243 s each on 16 vCPUs (AMD EPYC, Intel Xeon).", "HSE06 single point in VASP, 4 runs (164 atoms): 1,679 to 2,540 s each on 16 vCPUs (AMD EPYC, Intel Xeon)."]}